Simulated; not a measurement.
{"formula": "GaAs", "crystal": "GaAs", "space_group": "F-43m", "property": "how much a point defect lowers the lattice thermal conductivity", "of": {"defect": "Fe between the atoms", "charge": 1, "unpaired_electrons": 3, "masses_amu": {"Fe": 55.8}, "1e20_per_cm3_as_percent_of_the_atoms": 0.23}, "series": ["Defects between the atoms in GaAs, at a charge of +1, as scatterers of heat", "Fe between the atoms in GaAs, at each charge, as a scatterer of heat", "Fe between the atoms in different crystals, at a charge of +1, as a scatterer of heat"], "method": {"programs": "VASP 6.6.1 for the forces, phono3py 4.13 for three-phonon scattering and the Boltzmann equation, FourPhonon 1.3 for four-phonon scattering, and our own scripts for the sum over the three lowest branches, isotope scattering (by Tamura's formula), relaxations, force constants and T-matrix", "steps": ["The defect's spin and starting structure were taken from a separate search of ours in VASP, among several structures. By that search's energies in r²SCAN, set against HSE06's band edges, this is its stable charge for Fermi levels from 0.13 to 1.03 eV above the valence-band top, in a gap of 1.36 eV.", "It was relaxed in r²SCAN in supercells of 64 and 216 sites, and from r²SCAN's structure in HSE06 and in PBEsol in 64, each at that method's own lattice constants, in a uniform background charge, with its spin held. Since one k-point can distort a defect in the small supercell, r²SCAN relaxed it there with 4 symmetric ones, and the force that one alone then leaves was taken out of the other two methods' relaxations. Its distances and stretching constants are given for the large supercell in r²SCAN, and for the small one in the other two.", "In each of those, force constants were calculated for the guest and its first neighbours, and for any far-moved or spin-bearing atoms and their neighbours, by moves of ±0.02 Å, with symmetry used for equivalent atoms. HSE06 and PBEsol take the change from the small supercell to the large one from r²SCAN. Further out, to about 11 Å, the change in the force constants comes from the defect's strain and the pure crystal's third-order constants.", "Each phonon's rate of scattering is the T-matrix's, which holds to all orders for one defect in an endless crystal (after Mingo and others, 2010). It's averaged over the defect's orientations, multiplied by the concentration, and added to the phonon's other rates. A rate that is given for a frequency is a weighted mean over the phonons within about 12% of it, each scaled to it as the fourth power (or within about 20% and as the square, for the pure crystal's). So near a sharp resonance it can be far from the rate at that very frequency. Mass and bonds interfere, so their separate parts don't add up to the whole. A resonance here is a frequency at which one scattering channel's phase shift rises through an odd multiple of π/2, where that channel scatters as strongly as it can. It may be sharp or very broad, and is counted only if the shift goes on by at least 0.1π before it falls back. The shifts are found with the crystal's spectrum smoothed over about 0.2% of its highest frequency, so a resonance that needs a sharper feature of that spectrum, such as a flat band's edge, isn't counted. In 200 tests on coarser grids of frequencies and wavevectors, 96% gave the same result within 3%. In the others the lowest resonance moved by up to 60%, or was found on only one grid.", "The pure crystal was relaxed in each method, at 0 K and with no thermal expansion. HSE06's was relaxed in r²SCAN with the hybrid's change in the forces and stress added, as found in a supercell of 64 atoms.", "Its harmonic force constants come from moving each atom by ±0.02 Å, in r²SCAN in a supercell of 216 atoms. HSE06's and PBEsol's are those, plus the method's own difference from r²SCAN in 64 atoms. Each supercell has one k-point, away from Γ, and a cutoff of 420 eV. The host's Ga has its d shell in the PAW core. The dipoles' long-range part has VASP's Born charges in PBEsol, and the electronic permittivity in r²SCAN from our DFT code. It's multiplied by 1.01 in HSE06 and 0.88 in PBEsol, as fitted to their distant force constants.", "Its third- and fourth-order constants were fitted to the forces in small, randomly shaken supercells, in r²SCAN and in PBEsol. HSE06 has no fit of its own. It takes r²SCAN's, with the third order multiplied by 1.03, the ratio of the two methods' cubic forces in one shaken supercell.", "The conductivity is the lattice's alone, with three-phonon, four-phonon and natural isotope scattering, and is a mean over directions unless one is named. Relaxation times were summed over a mesh of 29,791 wavevectors, except in the three lowest branches, which our own script summed over 6,000 distinct ones that crowd towards Γ. There the three- and four-phonon rates are interpolated, with the three-phonon ones near Γ calculated on meshes two and four times as fine. For longer waves than were calculated, both are taken to fall as the square of the frequency. What the full solution of the Boltzmann equation adds to the relaxation times' result was taken from a mesh of 9,261 wavevectors, and the tunnelling between branches was added."], "known_error": "This method missed our pass mark against measurements at 300 K. For 11 impurities that give few free carriers, r²SCAN's added thermal resistivity is typically off by a factor of 1.6, either way, where the mark was 1.5. The worst three are off by 2.5 to 3, and the conductivity itself typically by 22%. Of 21 pairs of their samples that differ clearly, 15 are in the right order. A twelfth impurity gave no result. No interstitial is in that check. It's much worse for dopants that give free carriers. For five in Si, 3C-SiC and GaN, the measured added resistivity is typically four times r²SCAN's, and can be far more, probably because the carriers' own scattering is left out. So these values aren't those of a crystal with that many free carriers. The change in the force constants is cut off beyond the nearest atoms, in every method alike. Against r²SCAN's own forces for a frozen sound wave, on ten dopants, that put the bonds' part of the scattering off by about 10% in the middle of the acoustic band, and by a typical factor of 1.5 (2.7 at worst) at the lowest frequencies tested, either way. Against published calculations of 12 defects, r²SCAN's added resistivity is within 40% for nine. For three shallow dopants it's about two to four times smaller than theirs, which we haven't explained."}, "results": {"r²SCAN": {"mean_conductivity_at_300_K_without_free_carriers_W_per_m_K": {"pure": 43.2, "1e17 per cm³": 43.0, "1e18 per cm³": 42.1, "1e19 per cm³": 37.2, "1e20 per cm³": 24.0, "1e21 per cm³": 10.5}, "defects_per_cm3_that_lower_it_by": {"a tenth": 6.1e+18, "half": 1.4e+20}, "with_1e20_defects_per_cm3": {"fall_at_300_K_percent": 44, "added_thermal_resistivity_at_300_K_m_K_per_kW": 18, "conductivity_at_300_K_with_part_of_the_scattering_W_per_m_K": {"the change of the bonds alone, as if the guest had no mass": 25.4}, "other_conductivities_W_per_m_K": {"at 200 K": {"pure": 70.5, "with_defects": 33.3}, "at 400 K": {"pure": 30.7, "with_defects": 19.0}, "at 600 K": {"pure": 19.0, "with_defects": 13.3}, "with boundaries that limit free paths to 20 nm, at 300 K": {"pure": 7.19, "with_defects": 5.58}, "with boundaries that limit free paths to 100 nm, at 300 K": {"pure": 16.6, "with_defects": 10.6}, "with boundaries that limit free paths to 1000 nm, at 300 K": {"pure": 31.2, "with_defects": 16.7}}, "below_which_half_of_the_heat_is_carried_by_relaxation_times_at_300_K": {"frequency_THz": {"pure": 1.8}, "free_path_nm": {"pure": 190}}, "mean_scattering_rates_of_phonons_at_300_K_per_ns": {"0.5 THz": {"by_the_defects": 0.065, "by_their_bonds_alone": 0.054, "in_the_pure_crystal": 2.2}, "1 THz": {"by_the_defects": 2.6, "by_their_bonds_alone": 1.6, "in_the_pure_crystal": 4.8}, "1.5 THz": {"by_the_defects": 140, "by_their_bonds_alone": 50, "in_the_pure_crystal": 9.0}, "2 THz": {"by_the_defects": 48, "by_their_bonds_alone": 53, "in_the_pure_crystal": 30}, "3 THz": {"by_the_defects": 49, "by_their_bonds_alone": 30, "in_the_pure_crystal": 49}, "4 THz": {"by_the_defects": 19, "by_their_bonds_alone": 22, "in_the_pure_crystal": 85}}}, "lowest_resonance": {"frequency_THz": 1.5}, "the_guest's_neighbours": [{"to": "3 Ga", "distance_Å": 2.56, "stretching_constant_eV_per_Å2": 2.7}, {"to": "1 Ga", "distance_Å": 2.6, "stretching_constant_eV_per_Å2": 2.9}, {"to": "3 As", "distance_Å": 2.78, "stretching_constant_eV_per_Å2": 0.7}, {"to": "3 As", "distance_Å": 2.91, "stretching_constant_eV_per_Å2": 0.9}], "principal_stiffnesses_against_moving_that_atom_alone_eV_per_Å2": {"Fe": [2.6, 2.6, 4.6]}}, "HSE06": {"no_result": "The electrons didn't reach self-consistency in HSE06 by any of the solvers that were tried. "}, "PBEsol": {"no_result": "Relaxed in PBEsol with one k-point, it left r²SCAN's structure, so it was relaxed again with 4 symmetric ones. Its force constants, which have one k-point, then leave a distortion unstable, along which it gains under 1 meV with the symmetric ones. So that is probably the single k-point's doing, and no harmonic scattering rates can be given."}}, "agreement": "Fewer than two methods gave a result, so there's nothing to compare.", "structure": {"host": {"cell_in_Å": {"r²SCAN": {"a": 5.672}, "HSE06": {"a": 5.667}, "PBEsol": {"a": 5.683}}, "sites_in_r²SCAN": [["Ga", "4a", 0.0, 0.0, 0.0], ["As", "4c", 0.25, 0.25, 0.25]], "starting_structure": "a measured one from the Crystallography Open Database"}, "the_guest's_place_in_r²SCAN_as_fractions_of_the_cell": [0.244, 0.243, 0.756], "nearby_atoms_in_r²SCAN_in_Å_from_the_guest_with_x_along_a_and_y_in_the_plane_of_a_and_b": [["Fe", 0.0, 0.0, 0.0], ["Ga", 1.52, 1.52, 1.4], ["Ga", -1.4, 1.52, -1.52], ["Ga", 1.52, -1.4, -1.52], ["Ga", -1.5, -1.5, 1.5], ["As", 0.02, 0.02, 2.78], ["As", -2.77, 0.02, -0.02], ["As", 0.02, -2.78, -0.02], ["As", 0.04, 2.91, -0.04], ["As", 2.91, 0.04, -0.04], ["As", 0.04, 0.04, -2.91]]}, "notes": {"on all the methods": ["These values are for this defect alone, spread at random, with no clusters or precipitates. The higher concentrations may be far more than the crystal can dissolve.", "A charged defect comes with free carriers or with other defects that balance its charge, and their own scattering is left out, as is any heat that carriers conduct. For a shallow dopant, the free carriers can scatter more than the dopant does.", "The charge's pull on the ions is included only within the supercell. In 16 tests in r²SCAN, carrying it on to 11 Å by Coulomb's law typically raised the added resistivity by about 10% (from −4 to +21%), so it's probably a little low here, unless other charges screen that pull. The rates at the lowest frequencies typically rose by half, and at most nearly threefold, while some others fell. In 56 more tests it moved the lowest resonance by over 10% in about a tenth, and at most by a factor of two.", "Scattering by the defect's spin, or by its hopping between equivalent distortions, is left out.", "Spin–orbit coupling is left out.", "In r²SCAN, the added resistivity at 1e20 per cm³ changes by 1.1% without the finest mesh of wavevectors, by relaxation times.", "The pure crystal's own force constants and scattering rates were calculated once beforehand, in 113 core-hours, which the runs below leave out.", "VASP prints its BRMIX warning once in a charged cell's first, rough run, since that starts from neutral atoms' density. That one is harmless."]}, "run_times": ["r²SCAN relaxation in VASP, 4 runs (65 to 217 atoms): 752 to 2,249 s each on 32 vCPUs (AMD EPYC, Intel Xeon).", "r²SCAN relaxation in VASP (65 atoms): 1,206 s on 16 vCPUs (AMD EPYC).", "r²SCAN force constants in VASP (65 atoms): 15,530 s on 16 vCPUs (AMD EPYC).", "the change in the force constants, and the supercell's stability, 5 runs: 1 to 3 s each on 4 vCPUs (AMD EPYC, Intel Xeon).", "r²SCAN force constants in VASP, 5 runs (217 atoms): 3,738 to 6,323 s each on 32 vCPUs (AMD EPYC, Intel Xeon).", "the T-matrix, and the Boltzmann equation in phono3py: 278 s on 16 vCPUs (Intel Xeon).", "the scattering's phase shifts, for any resonances: 77 s on 16 vCPUs (AMD EPYC).", "a relaxation in VASP, with no result: 9,003 s on 16 vCPUs (AMD EPYC).", "PBEsol relaxation in VASP, 5 runs (65 atoms): 100 to 1,551 s each on 16 vCPUs (AMD EPYC, Intel Xeon).", "PBEsol force constants in VASP, 3 runs (65 atoms): 1,192 to 2,155 s each on 16 vCPUs (AMD EPYC, Intel Xeon).", "PBEsol relaxation in VASP, 3 runs (65 atoms): 279 to 687 s each on 32 vCPUs (AMD EPYC)."]}